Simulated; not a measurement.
{"formula": "NdAg2In", "space_group": "Fm-3m", "property": "Bader charges", "method": {"name": "r²SCAN, with Bader's analysis of the density", "program": "our DFT code", "known_error": "In our tests on ten compounds of lanthanides with 4f in the core, our DFT code's charge on the lanthanide was 0.03 to 0.08 e higher than VASP's, and no other element's differed by more."}, "notes": ["A Bader charge is not an oxidation state: in a salt it's usually smaller, and in an alloy it also counts how the atoms share the space.", "Our own script averages the atoms' charges, and gives any maximum of the density on a bond between two like atoms of a non-metal or metalloid to those atoms.", "Electrons between the atoms, as in an electride, count as an atom's unless the density has a maximum there.", "The remaining notes are on the crystal's structure and ground state.", "Nd is calculated as trivalent, with its 4f electrons held in the core, so their moment and levels are left out. Its PAW file is pslibrary's, regenerated with an added f projector that was set by agreement with VASP."], "structure": {"cell": {"a": 7.087}, "sites": [["Nd", "4a", 0, 0, 0], ["Ag", "8c", 0.25, 0.25, 0.25], ["In", "4b", 0.5, 0.5, 0.5]], "relaxed_in": "r²SCAN", "starting_structure": "a measured one from the Crystallography Open Database"}, "values": {"mean_charges_e": {"Nd": 1.47, "Ag": -0.67, "In": -0.13}, "mean_basin_volumes_Å3": {"Nd": 19.8, "Ag": 22.8, "In": 23.6}}, "ground_state": {"method": "r²SCAN", "program": "our DFT code", "energy_above_hull_meV_per_atom": 0, "magnetic_order_without_4f_moments": "none"}, "run_times": {"this_property": ["Our DFT code, r²SCAN single point with Bader charges (4 atoms, 13×13×13 k-mesh): 9 s on 4 vCPUs (AMD EPYC)."]}}